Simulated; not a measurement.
{"property": "adsorption energy", "adsorbate": "tBuCOOH", "adsorbate_name": "pivalic acid", "adsorbate_formula": "C5H10O2", "surface": "bare monoclinic WO₃(001)", "series": ["Adsorption of the carboxylic acids, RCOOH, on bare monoclinic WO₃(001), changing the group R", "Adsorption of tBuCOOH on bare oxides, changing the oxide"], "definition": "The energy of the slab with one adsorbate, less those of the relaxed clean slab and the free adsorbate, so that a negative one means binding. It has no zero-point, thermal or spin–orbit term.", "method": "Plane-wave PAW DFT, with a dipole correction and Gaussian smearing of 0.01 eV, extrapolated to none. r²SCAN+rVV10 relaxed the slabs at a cutoff of 570 eV with a shifted 2×2 mesh. rev-vdW-DF2, RPBE-D3, HSE06-D3 and ωB97M-V are self-consistent single points on those structures, at 510 eV (570 for ωB97M-V). D3 is the dftd3 library's, with zero damping for RPBE and Becke–Johnson damping for HSE06. The free adsorbate is in a box, at Γ, relaxed from a conformer that the learned potential OrbMol chose. The DFT code's cutoffs are the middle of a smooth edge, and its single points have its search for lower electronic states. The slab's runs have no spin, and that with the adsorbate was tested for a magnetic state.", "slab": "The slab was cut from the bulk crystal, with 4 layers of octahedra, of which the lowest 2 are held. Half of the outer W keep their upright O. Its back is bare and relaxed. Its cell has 96 O and 32 W, and one adsorbate on one side, which is 0.92 per nm².", "search": "The learned potential PET-MAD with D3 and another learned potential proposed poses from 240 starts and 48 further moves. DFT took a few steps in 10 trials, and went on to relax 3. The search was for the whole molecule, and didn't look for its reactions, whose products may lie much lower. Starts were put in contact, so a barrier may lie between the gas and a structure here.", "known_errors": "Against 25 measured energies of small molecules on bare MgO, TiO₂ and ZnO, r²SCAN+rVV10 passed our check. It missed them by 0.12 eV on average (20% of their mean), always binding too strongly, and changes between like cases by 0.08 eV (23%). The other methods' errors in the energies were 9% in rev-vdW-DF2, 17% in RPBE-D3, 24% in HSE06-D3 and 19% in ωB97M-V. In 76 adsorptions of molecules on silicon and, less often, its oxide and nitride, mostly weak ones, the mean differences from our values corrected to CCSD(T) were 8% (0.05 eV) for r²SCAN+rVV10, 10% for rev-vdW-DF2, 12% for ωB97M-V, 15% for RPBE-D3 and 17% for HSE06-D3. In 70 random cases, two searches that were at least as thorough as this one differed by over 0.05 eV in five (by up to 1.2 eV, or about 50%), and in a sixth only one of them found a minimum with the molecule whole. So a lower structure is missed in a few per cent or more. In 25 cases, 1.3 to 2 times the area moved the energy by 0.02 eV on average (1%), and 0.19 at most. In 27 cases on nine crystalline faces, a slab half as thick again moved it by 0.01 eV on average (1%) and 0.08 at most, but on rutile TiO₂(110) the thickness moved it by up to 0.3 eV (12%).", "notes": ["The crystal's relaxed lattice is up to 2.5% from the measured one (Acta Cryst. B 25, 1420), and the slab's W planes lie 3 to 4% further apart than in that relaxed crystal."], "adsorption_energy_eV": {"r²SCAN+rVV10": -1.57, "rev-vdW-DF2": -1.29, "RPBE-D3": -0.96, "HSE06-D3": -1.34, "ωB97M-V": -1.53}, "agreement": "The 5 functionals agree on the sign. They span 0.61 eV, or 39% of r²SCAN+rVV10's value.", "log10_of_the_desorption_rate_per_s": {"about": "Only an estimate, which takes the binding energy for the barrier. Its prefactor of 1e16 per second is assumed, and could be off by two or three powers of ten. Each 0.1 eV of error in the energy is about another, and r²SCAN+rVV10 mostly binds too strongly, so the true rate is probably higher, and may lie outside the range. A reaction may come first.", "150 °C": {"r²SCAN+rVV10": -3, "range_over_the_functionals": [-3, 5]}, "300 °C": {"r²SCAN+rVV10": 2, "range_over_the_functionals": [2, 8]}}, "in_r²SCAN+rVV10": {"geometry": {"about": "A bond here is a distance within 0.4 Å of the sum of two covalent radii, or 0.3 Å with H.", "binding": "1 of its O is bonded to 1 W of the surface. It donates 1 hydrogen bond.", "bonds_to_the_surface": {"adsorbate O (which had bonds to 1 C) to surface W (which had bonds to 5 O)": {"ang": [2.2], "bond_index_ICOBI": [0.29]}}, "hydrogen_bonds_ang": [{"adsorbate O–H···O": 1.6}], "height_of_its_lowest_O_over_the_outermost_O_ang": -0.12, "its_most_changed_bonds_free_and_adsorbed_ang": {"C–O": [[1.357, 1.301], [1.205, 1.239]], "O–H": [[0.968, 1.001]], "C–C": [[1.519, 1.508], [1.535, 1.543], [1.535, 1.532], [1.525, 1.527]]}, "largest_move_in_the_slab_but_for_H_ang": {"O": 0.2}, "shortest_distance_to_its_periodic_images_ang": 6.35}, "parts_of_the_energy_eV": {"straining_the_slab": 0.38, "straining_the_adsorbate": 0.16, "between_its_periodic_images_without_the_slab": 0.0, "joining_the_two_in_those_shapes": -2.11}, "rVV10's_term_within_the_whole_eV": -0.47, "bader_charges_e": {"net_on_the_adsorbate's_atoms": 0.07, "at_its_closest_bonds_before_and_after": {"adsorbate O (which had bonds to 1 C)": [-1.23, -1.29], "surface W (which had bonds to 5 O)": [3.13, 3.19]}}, "dipole_of_the_free_adsorbate_debye": 1.76, "shift_of_the_vacuum_level_on_adsorption_eV": -0.82, "other_relaxed_structures": [{"binding": "1 of its O is bonded to 1 W of the surface. It donates 1 hydrogen bond.", "closest_bonds": ["adsorbate O (which had bonds to 1 C) to surface W (which had bonds to 5 O), 2.24 Å"], "energy_from_the_same_zero_eV": -1.49}], "structure": {"about": "In Å, from the slab's nearest atom, with z along the outward normal.", "cell_ang": [[10.416, 0.0, 0.0], [-0.042, 10.416, 0.0], [0.0, 0.0, 37.0]], "adsorbate": ["C 4.72 -2.55 1.62", "C 3.25 -2.76 2.01", "C 3.06 -2.49 3.50", "C 2.78 -4.19 1.68", "C 2.39 -1.87 1.16", "O 2.52 -1.78 -0.07", "O 1.45 -1.21 1.78", "H 5.06 -1.57 1.93", "H 4.86 -2.64 0.55", "H 5.33 -3.31 2.11", "H 3.71 -3.16 4.07", "H 3.32 -1.46 3.75", "H 2.03 -2.66 3.81", "H 2.86 -4.40 0.61", "H 3.40 -4.91 2.22", "H 1.74 -4.34 1.98", "H 0.89 -0.71 1.12"], "nearest_atoms_of_the_slab": ["O 0.00 0.00 0.00", "W 2.62 -2.25 -2.22", "O 5.21 -5.25 0.01", "O 3.71 -3.67 -1.73", "O 1.08 -3.29 -1.72", "O 4.01 -1.01 -2.15", "O 1.38 -0.73 -2.25", "O 6.36 -3.33 -1.58", "O 4.81 0.42 0.09", "O -0.35 -4.76 0.09", "O 1.41 -5.95 -1.68", "W 0.02 0.38 -1.67", "W 5.26 -4.85 -1.63", "O 6.59 -0.74 -1.67", "O 3.97 -6.23 -2.23", "W -0.12 -4.71 -1.58", "W 5.08 0.50 -1.57", "O 1.12 1.90 -1.62"]}}, "orbital_levels_from_the_vacuum_eV": {"about": "A thin slab's edges differ from a thick crystal's, and may be those of either face. An empty level within 1.2 eV of the vacuum is left out.", "r²SCAN+rVV10": {"clean_slab_over_the_whole_zone": {"highest_filled": -8.24, "lowest_empty": -6.9}, "free_adsorbate": {"highest_filled": -6.61}, "clean_slab_on_the_mesh": {"highest_filled": -8.37, "lowest_empty": -6.31}, "with_the_adsorbate_on_the_mesh": {"highest_filled": -7.54, "lowest_empty": -5.49, "shares_of_those_on_the_adsorbate": [0.09, 0.0]}}, "HSE06": {"clean_slab_over_the_whole_zone": {"highest_filled": -8.99, "lowest_empty": -6.78}, "free_adsorbate": {"highest_filled": -7.54}, "clean_slab_on_the_mesh": {"highest_filled": -9.12, "lowest_empty": -6.17}, "with_the_adsorbate_on_the_mesh": {"highest_filled": -8.3, "lowest_empty": -5.36, "shares_of_those_on_the_adsorbate": [0.04, 0.0]}}}, "runs_below": "They are those on the slab with its adsorbate, and any that ran out of memory. The references' had like inputs, and are left out with their warnings. The first steps were stopped after six on purpose, which the DFT code can call a failure.", "run_times": ["relaxations with a learned potential, and not DFT (145 atoms): 42 s on one shared H100.", "search for poses with the learned potential PET-MAD-S 1.6.0 and D3 (145 atoms): 1,902 s on 16 vCPUs (AMD EPYC).", "r²SCAN+rVV10 first steps from several poses in the DFT code, 3 runs (145 atoms): 937 to 1,199 s each on 8 vCPUs (AMD EPYC, Intel Xeon).", "r²SCAN+rVV10 relaxation, 3 runs (145 atoms): 316 to 1,190 s each on 8 vCPUs (AMD EPYC, Intel Xeon).", "r²SCAN+rVV10 single point, 2 runs (145 atoms): 290 to 680 s each on 16 vCPUs (AMD EPYC, Intel Xeon).", "rev-vdW-DF2 and RPBE single points (145 atoms): 178 s on 8 vCPUs (Intel Xeon).", "HSE06 single point (145 atoms): 1,390 s on 16 vCPUs (AMD EPYC).", "run in the DFT code that needed more memory: 4,136 s on 16 vCPUs (Intel Xeon).", "ωB97M-V single point (145 atoms): 4,704 s on 32 vCPUs (Intel Xeon)."]}